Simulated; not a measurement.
{"subject": "A step of wet etching: the Si–O bond of Si(OH)₂F–OSiH₃, attacked in water by H₃PO₄, with 3 further water molecules", "context": "The cluster is a free molecule that stands for one site of SiO₂, with no lattice to hold it. The etchant is met in hot phosphoric acid. Clusters and etchants are crossed systematically, so this needn't be a workable etch, and one step's rate isn't a film's etch rate.", "cluster_smiles": "O[Si:1](O)(F)[O:2][SiH3]", "etchant_smiles": "[OH:3]P(O)(O)=O", "numbered_atoms": "1 is the centre, 2 leaves it, and 3 or an atom like it attacks. Protons on N, O, S and halogens are free to move, so the names are of the starting forms.", "total_charge": 0, "method": {"search": "A learned potential (OrbMol-v2), with a correction for the solvent that we fitted to DFT, searched at random for the complexes, intermediates and saddles, with protons passing directly or by way of the other molecules. It kept only paths on which the named etchant breaks the named bond, though a water may bind the centre too, and which leave the cluster's other bonds whole. So an attack by another of the molecules, on another bond or on a capping group may be faster. Most of that search ran on a quicker network that we taught to copy the potential, which then refined the lowest. All structures are closed shells, so no path by way of radicals, or of the solid's own electrons and holes, was searched.", "structures_and_vibrations": "B3LYP-D4 in PySCF, in a C-PCM continuum of water with SMD's radii (but at least 2 Å for metals), then converged the lowest candidates, followed each saddle downhill to both its ends by relaxations in short steps, and gave the vibrations, by differences of its forces. Its basis is def2-SVP on H to F, and def2-TZVP on heavier atoms without the main groups' f functions, with diffuse functions on N, chalcogens and halogens. Every structure, vibration and energy here is from DFT or beyond. ", "energies": "Final energies are single points by PySCF, in the def2-TZVPD basis with density fitting, in SMD's continuum of water at 25 °C, with SMD18's radii for Br and I and at least 2 Å for each metal. Elements past Kr have def2's scalar-relativistic core potentials, and there is no other relativity, no spin–orbit coupling and no counterpoise correction. The second continuum is C-PCM, with 1.2 times the van der Waals radii (1.32 Å for H, and at least 2.4 Å for metals) and no surface tensions. The values in a vacuum are on the same structures. There most ions with two or more negative charges don't bind their last electrons, which only the basis holds in. CCSD(T) is a composite estimate of its basis limit in a vacuum, with ωB97M-V's solvation energy added: Hartree–Fock in quadruple zeta, MP2's correlation extrapolated from triple and quadruple zeta (both by PySCF), and Psi4's DLPNO-CCSD(T) less its local MP2 in triple zeta, with its normal cut-offs, but for a tight one on pairs and looser ones on triples. The bases are jun-cc-pV(n+d)Z for H, B to F and Al to Cl, cc-pwCVnZ for the d block, and aug-cc-pwCVnZ less its highest diffuse shell for the heavier p block, with core potentials from Cu on. The d block's outer cores and the heavier p block's d shells are correlated, and other cores are frozen. On 14 small reactions of ours, the local approximation was 0.014 eV (0.6% of their mean size) from canonical CCSD(T) on average, and at most 0.04 eV (3%), and bound every complex a little too weakly.", "charges_and_bond_orders": "Charges, Wiberg's bond orders (both in intrinsic atomic orbitals) and frontier levels are ωB97M-V's in SMD. Atoms are numbered by their lines in that point's own structure, and angles are in degrees.", "free_energies": "A free energy adds to each method's energy the zero-point and thermal terms of a rigid rotor and harmonic oscillator, with Grimme's free-rotor entropy for soft modes, at 1 mol/L. Each state is the lowest arrangement that was found for it, with no symmetry number or entropy of conformers, so values are for one bond. Changes of conformer and of hydrogen bonds, the moves of protons away from an intermediate's centre or within the reactants' and products' complexes, and a metal's uptake of water are all taken to be fast.", "barriers_and_rates": "The barrier is the largest rise in free energy along the path, from the separate reactants, their complex, or any intermediate that is reached before that rise's top. B3LYP-D4, with estimated thermal terms, judges which minima off the path are so reached. But where such a minimum seemed deep enough to raise the barrier, and its way in lay within about 30 kJ/mol of that top, ωB97M-V at 25 °C settles it for all methods. Every method's barrier is along the path that is lowest by ωB97M-V, which needn't be its own lowest. Rates are Eyring's, with no tunnelling or recrossing. The continuum is that of pure water at 25 °C at every temperature, which is a rough stand-in for a hot or concentrated bath, and its own entropy is counted in the energy. Bringing molecules together costs a gas's entropy here, so a barrier from the separate reactants probably grows too fast with temperature, by roughly 15 kJ/mol in 100 K, and these rates give no reliable activation energy."}, "known_errors": "These calculations missed their check against measurements, in every method. On 31 measured rates of molecules in water, ωB97M-V's barriers are 13 kJ/mol (17%) off on average, which is over a hundredfold in rate. It orders 49 of 53 clearly different pairs of molecules' rates rightly, but its differences are about as far off as the measured ones are large. Against 19 etch rates of Si, Ge and their compounds, each taken as one site's barrier, it's 27 kJ/mol (30%) off, and orders only 16 of 21 clear pairs rightly, so it doesn't predict selectivities. Its 22 activation energies are 30 kJ/mol (51%) too low on average. No molecule tested an oxidation, fluoride's attack on Si, or any bond of Si or Ge but Si–O, and nothing tested HfO₂, ZrO₂, a low-k film or any III–V compound but AlN. For Si–O bonds, ωB97M-V's barriers are 13 kJ/mol (19%) too high on average for four methylsiloxanes with H₃O⁺ and OH⁻, but 30 (30%) too low against six etch rates of silica. In our own tests, three new searches in place of the one, with an earlier and less thorough way of following them up, moved 102 barriers by 4 kJ/mol (6%) on average, 13 of them by over 10, and by at most 26. Converging and vibrating the structures again in a triple-zeta basis on every atom moved 21 smaller cases' barriers by 1.2 kJ/mol (1.4%) on average, and by at most 4. The forces leave out the grid's response. Adding it, on a finer grid, moved 34 structures' free energies by 0.3 kJ/mol on average (0.4% of a typical barrier), and by at most 3.", "separate_reactants": {"about": "The zero of every level is the cluster alone at 1 mol/L, and the etchant together with its waters at 1 mol/L, each in the continuum.", "cluster": {"centre": "Si2", "centre's_charge": 2.03, "centre's_neighbours": [{"atoms": "Si2–O5", "group": "O(Si), which leaves", "length_ang": 1.601, "bond_order": 0.75, "charge": -1.02, "hydrogen_bonds_accepted": 0}, {"atoms": "Si2–O1", "group": "OH", "length_ang": 1.622, "bond_order": 0.77, "charge": -0.91, "hydrogen_bonds_accepted": 0, "angle_from_the_leaving_atom": 113}, {"atoms": "Si2–O3", "group": "OH", "length_ang": 1.62, "bond_order": 0.77, "charge": -0.91, "hydrogen_bonds_accepted": 0, "angle_from_the_leaving_atom": 109}, {"atoms": "Si2–F4", "group": "F", "length_ang": 1.611, "bond_order": 0.62, "charge": -0.59, "hydrogen_bonds_accepted": 0, "angle_from_the_leaving_atom": 107}], "highest_filled_eV": -11.373, "lowest_empty_eV": 0.613, "imaginary_modes_counted_as_real_per_cm": ["38i"]}, "etchant_with_its_waters": {"molecules": "H₃PO₄ + 3 H₂O", "highest_filled_eV": -11.023, "imaginary_modes_counted_as_real_per_cm": ["14i"]}}, "mechanism": "associative: the centre takes a new group, and the bond breaks afterwards", "lowest_path_found": [{"point": "the reactants' complex", "molecules": "Si₂H₅O₃F + H₃PO₄ + 3 H₂O", "free_energy_at_25_C_kJ_per_mol": {"ωB97M-V": 16.4, "PBE0-D3(BJ)": 9.1, "r²SCAN-D4": 6.0, "LC-ωPBE-D3(BJ)": 17.5, "CCSD(T)": 23.3, "ωB97M-V in C-PCM": 13.5}, "energy_without_thermal_terms_by_ωB97M-V_kJ_per_mol": -57.8, "centre": "Si2", "centre's_charge": 2.0, "centre's_neighbours": [{"atoms": "Si2–O5", "group": "O(Si), which leaves", "length_ang": 1.611, "bond_order": 0.74, "charge": -1.02, "hydrogen_bonds_accepted": 0}, {"atoms": "Si2–O1", "group": "OH", "length_ang": 1.615, "bond_order": 0.8, "charge": -0.93, "hydrogen_bonds_accepted": 0, "angle_from_the_leaving_atom": 114}, {"atoms": "Si2–O3", "group": "OH", "length_ang": 1.627, "bond_order": 0.76, "charge": -0.91, "hydrogen_bonds_accepted": 1, "angle_from_the_leaving_atom": 108}, {"atoms": "Si2–F4", "group": "F", "length_ang": 1.608, "bond_order": 0.62, "charge": -0.59, "hydrogen_bonds_accepted": 0, "angle_from_the_leaving_atom": 106}]}, {"point": "saddle 1", "what": "Between the two ends of its descents, Si2–O11 forms.", "unstable_mode_per_cm": "143i", "that_mode_mostly_changes": ["Si2–O11"], "free_energy_at_25_C_kJ_per_mol": {"ωB97M-V": 37.1, "PBE0-D3(BJ)": 37.7, "r²SCAN-D4": 32.8, "LC-ωPBE-D3(BJ)": 38.9, "CCSD(T)": 47.4, "ωB97M-V in C-PCM": 30.9}, "energy_without_thermal_terms_by_ωB97M-V_kJ_per_mol": -35.5, "centre": "Si2", "centre's_charge": 1.97, "centre's_neighbours": [{"atoms": "Si2–O5", "group": "O(Si), which leaves", "length_ang": 1.617, "bond_order": 0.74, "charge": -1.01, "hydrogen_bonds_accepted": 0}, {"atoms": "Si2–O1", "group": "OH", "length_ang": 1.652, "bond_order": 0.71, "charge": -0.87, "hydrogen_bonds_accepted": 1, "angle_from_the_leaving_atom": 117}, {"atoms": "Si2–O3", "group": "OH", "length_ang": 1.647, "bond_order": 0.72, "charge": -0.87, "hydrogen_bonds_accepted": 1, "angle_from_the_leaving_atom": 118}, {"atoms": "Si2–F4", "group": "F", "length_ang": 1.642, "bond_order": 0.58, "charge": -0.61, "hydrogen_bonds_accepted": 0, "angle_from_the_leaving_atom": 100}, {"atoms": "Si2–O11", "group": "O(P)", "length_ang": 2.305, "bond_order": 0.19, "charge": -0.99, "hydrogen_bonds_accepted": 1, "angle_from_the_leaving_atom": 81}]}, {"point": "intermediate 1", "what": "an adduct", "molecules": "Si₂H₈PO₇F + 3 H₂O", "free_energy_at_25_C_kJ_per_mol": {"ωB97M-V": 26.9, "PBE0-D3(BJ)": 24.3, "r²SCAN-D4": 19.0, "LC-ωPBE-D3(BJ)": 23.9, "CCSD(T)": 38.4, "ωB97M-V in C-PCM": 22.9}, "energy_without_thermal_terms_by_ωB97M-V_kJ_per_mol": -44.3, "centre": "Si2", "centre's_charge": 1.93, "centre's_neighbours": [{"atoms": "Si2–O5", "group": "O(Si), which leaves", "length_ang": 1.645, "bond_order": 0.7, "charge": -1.02, "hydrogen_bonds_accepted": 0}, {"atoms": "Si2–O1", "group": "OH", "length_ang": 1.677, "bond_order": 0.68, "charge": -0.87, "hydrogen_bonds_accepted": 1, "angle_from_the_leaving_atom": 119}, {"atoms": "Si2–O3", "group": "OH", "length_ang": 1.672, "bond_order": 0.69, "charge": -0.87, "hydrogen_bonds_accepted": 1, "angle_from_the_leaving_atom": 119}, {"atoms": "Si2–F4", "group": "F", "length_ang": 1.691, "bond_order": 0.52, "charge": -0.64, "hydrogen_bonds_accepted": 0, "angle_from_the_leaving_atom": 93}, {"atoms": "Si2–O11", "group": "O(P)", "length_ang": 1.884, "bond_order": 0.4, "charge": -0.97, "hydrogen_bonds_accepted": 1, "angle_from_the_leaving_atom": 89}]}, {"point": "saddle 2", "what": "Between the two ends of its descents, Si2–O5 breaks and H20 moves from O7 to O5.", "unstable_mode_per_cm": "158i", "that_mode_mostly_changes": ["Si2–O5"], "free_energy_at_25_C_kJ_per_mol": {"ωB97M-V": 70.2, "PBE0-D3(BJ)": 65.3, "r²SCAN-D4": 61.5, "LC-ωPBE-D3(BJ)": 69.2, "CCSD(T)": 81.2, "ωB97M-V in C-PCM": 73.3}, "energy_without_thermal_terms_by_ωB97M-V_kJ_per_mol": -3.0, "centre": "Si2", "centre's_charge": 1.96, "centre's_neighbours": [{"atoms": "Si2–O5", "group": "OH(Si), which leaves", "length_ang": 2.297, "bond_order": 0.2, "charge": -0.88, "hydrogen_bonds_accepted": 0}, {"atoms": "Si2–O1", "group": "OH", "length_ang": 1.628, "bond_order": 0.78, "charge": -0.9, "hydrogen_bonds_accepted": 0, "angle_from_the_leaving_atom": 82}, {"atoms": "Si2–O3", "group": "OH", "length_ang": 1.646, "bond_order": 0.72, "charge": -0.87, "hydrogen_bonds_accepted": 1, "angle_from_the_leaving_atom": 80}, {"atoms": "Si2–F4", "group": "F", "length_ang": 1.647, "bond_order": 0.56, "charge": -0.59, "hydrogen_bonds_accepted": 1, "angle_from_the_leaving_atom": 178}, {"atoms": "Si2–O11", "group": "O(P)", "length_ang": 1.632, "bond_order": 0.7, "charge": -0.98, "hydrogen_bonds_accepted": 0, "angle_from_the_leaving_atom": 84}]}, {"point": "the products' complex", "molecules": "SiH₄PO₆F + SiH₄O + 3 H₂O", "free_energy_at_25_C_kJ_per_mol": {"ωB97M-V": 25.5, "PBE0-D3(BJ)": 15.0, "r²SCAN-D4": 13.7, "LC-ωPBE-D3(BJ)": 25.1, "CCSD(T)": 30.6, "ωB97M-V in C-PCM": 22.7}, "energy_without_thermal_terms_by_ωB97M-V_kJ_per_mol": -43.5, "centre": "Si2", "centre's_charge": 2.02, "centre's_neighbours": [{"atoms": "Si2–O5", "group": "OH(Si), which leaves", "length_ang": 3.662, "bond_order": 0, "charge": -0.87, "hydrogen_bonds_accepted": 2}, {"atoms": "Si2–O1", "group": "OH", "length_ang": 1.613, "bond_order": 0.8, "charge": -0.92, "hydrogen_bonds_accepted": 0}, {"atoms": "Si2–O3", "group": "OH", "length_ang": 1.609, "bond_order": 0.81, "charge": -0.93, "hydrogen_bonds_accepted": 0}, {"atoms": "Si2–F4", "group": "F", "length_ang": 1.597, "bond_order": 0.64, "charge": -0.58, "hydrogen_bonds_accepted": 0}, {"atoms": "Si2–O11", "group": "O(P)", "length_ang": 1.651, "bond_order": 0.66, "charge": -0.98, "hydrogen_bonds_accepted": 0}]}], "barrier": {"at_25_C_kJ_per_mol": {"ωB97M-V": 70.2, "PBE0-D3(BJ)": 65.3, "r²SCAN-D4": 61.5, "LC-ωPBE-D3(BJ)": 69.2, "CCSD(T)": 81.2, "ωB97M-V in C-PCM": 73.3}, "range_over_the_methods_kJ_per_mol": 19.7, "that_range_as_percent_of_ωB97M-V's_barrier": 28, "by_ωB97M-V_it_runs": "from the separate reactants to saddle 2", "its_parts_by_ωB97M-V_kJ_per_mol": {"energy_in_a_vacuum": -63.2, "the_continuum": 60.2, "zero_point_energy": 11.5, "thermal_enthalpy": -5.2, "minus_T_times_entropy": 66.9}, "the_same_rise_by_the_structures'_B3LYP-D4_kJ_per_mol": 63.3}, "rates": [{"celsius": 25, "barrier_by_ωB97M-V_kJ_per_mol": 70.2, "log10_of_the_rate_per_second_with_1_mol_per_L_of_etchant": {"ωB97M-V": 0.5, "PBE0-D3(BJ)": 1.4, "r²SCAN-D4": 2.0, "LC-ωPBE-D3(BJ)": 0.7, "CCSD(T)": -1.4, "ωB97M-V in C-PCM": 0.0}, "log10_of_the_dilute_rate_constant_from_the_separate_reactants_by_ωB97M-V_L_per_mol_s": 0.5}, {"celsius": 80, "barrier_by_ωB97M-V_kJ_per_mol": 82.3, "log10_of_the_rate_per_second_with_1_mol_per_L_of_etchant": {"ωB97M-V": 0.7, "PBE0-D3(BJ)": 1.4, "r²SCAN-D4": 2.0, "LC-ωPBE-D3(BJ)": 0.8, "CCSD(T)": -0.9, "ωB97M-V in C-PCM": 0.2}}, {"celsius": 160, "barrier_by_ωB97M-V_kJ_per_mol": 99.8, "log10_of_the_rate_per_second_with_1_mol_per_L_of_etchant": {"ωB97M-V": 0.9, "PBE0-D3(BJ)": 1.5, "r²SCAN-D4": 2.0, "LC-ωPBE-D3(BJ)": 1.0, "CCSD(T)": -0.4, "ωB97M-V in C-PCM": 0.5}}], "another_path": {"mechanism": "associative: the centre takes a new group, and the bond breaks afterwards", "points": ["the reactants' complex", "saddle 1", "intermediate 1", {"point": "saddle 3", "what": "Between the two ends of its descents, H20 moves from O7 to O5.", "unstable_mode_per_cm": "557i", "that_mode_mostly_changes": ["O7–H20", "O5–H20"], "free_energy_at_25_C_kJ_per_mol": {"ωB97M-V": 65.0, "PBE0-D3(BJ)": 54.2, "r²SCAN-D4": 49.9, "LC-ωPBE-D3(BJ)": 57.6, "CCSD(T)": 77.6, "ωB97M-V in C-PCM": 68.4}, "energy_without_thermal_terms_by_ωB97M-V_kJ_per_mol": -9.1, "centre": "Si2", "centre's_charge": 1.93, "centre's_neighbours": [{"atoms": "Si2–O5", "group": "OH(Si), which leaves", "length_ang": 1.842, "bond_order": 0.43, "charge": -0.91, "hydrogen_bonds_accepted": 0}, {"atoms": "Si2–O1", "group": "OH", "length_ang": 1.675, "bond_order": 0.68, "charge": -0.87, "hydrogen_bonds_accepted": 1, "angle_from_the_leaving_atom": 87}, {"atoms": "Si2–O3", "group": "OH", "length_ang": 1.659, "bond_order": 0.73, "charge": -0.91, "hydrogen_bonds_accepted": 0, "angle_from_the_leaving_atom": 88}, {"atoms": "Si2–F4", "group": "F", "length_ang": 1.694, "bond_order": 0.52, "charge": -0.64, "hydrogen_bonds_accepted": 0, "angle_from_the_leaving_atom": 179}, {"atoms": "Si2–O11", "group": "O(P)", "length_ang": 1.69, "bond_order": 0.62, "charge": -0.98, "hydrogen_bonds_accepted": 0, "angle_from_the_leaving_atom": 90}], "other_changing_bonds": [{"atoms": "O5–H20", "length_ang": 1.169, "bond_order": 0.44}, {"atoms": "O7–H20", "length_ang": 1.241, "bond_order": 0.38}]}, {"point": "intermediate 2", "what": "an adduct", "molecules": "Si₂H₈PO₇F + 3 H₂O", "free_energy_at_25_C_kJ_per_mol": {"ωB97M-V": 54.9, "PBE0-D3(BJ)": 54.7, "r²SCAN-D4": 49.6, "LC-ωPBE-D3(BJ)": 54.2, "CCSD(T)": 66.1, "ωB97M-V in C-PCM": 51.4}, "energy_without_thermal_terms_by_ωB97M-V_kJ_per_mol": -21.8, "centre": "Si2", "centre's_charge": 1.93, "centre's_neighbours": [{"atoms": "Si2–O5", "group": "OH(Si), which leaves", "length_ang": 1.867, "bond_order": 0.4, "charge": -0.85, "hydrogen_bonds_accepted": 0}, {"atoms": "Si2–O1", "group": "OH", "length_ang": 1.651, "bond_order": 0.74, "charge": -0.91, "hydrogen_bonds_accepted": 0, "angle_from_the_leaving_atom": 88}, {"atoms": "Si2–O3", "group": "OH", "length_ang": 1.65, "bond_order": 0.73, "charge": -0.89, "hydrogen_bonds_accepted": 0, "angle_from_the_leaving_atom": 85}, {"atoms": "Si2–F4", "group": "F", "length_ang": 1.706, "bond_order": 0.51, "charge": -0.62, "hydrogen_bonds_accepted": 1, "angle_from_the_leaving_atom": 178}, {"atoms": "Si2–O11", "group": "O(P)", "length_ang": 1.688, "bond_order": 0.6, "charge": -0.98, "hydrogen_bonds_accepted": 0, "angle_from_the_leaving_atom": 86}]}, {"point": "saddle 4", "what": "Between the two ends of its descents, Si2–O5 breaks.", "unstable_mode_per_cm": "131i", "that_mode_mostly_changes": ["Si2–O5"], "free_energy_at_25_C_kJ_per_mol": {"ωB97M-V": 72.9, "PBE0-D3(BJ)": 65.7, "r²SCAN-D4": 61.6, "LC-ωPBE-D3(BJ)": 69.7, "CCSD(T)": 86.0, "ωB97M-V in C-PCM": 78.4}, "energy_without_thermal_terms_by_ωB97M-V_kJ_per_mol": -7.2, "centre": "Si2", "centre's_charge": 1.97, "centre's_neighbours": [{"atoms": "Si2–O5", "group": "OH(Si), which leaves", "length_ang": 2.226, "bond_order": 0.22, "charge": -0.87, "hydrogen_bonds_accepted": 0}, {"atoms": "Si2–O1", "group": "OH", "length_ang": 1.659, "bond_order": 0.69, "charge": -0.86, "hydrogen_bonds_accepted": 1, "angle_from_the_leaving_atom": 80}, {"atoms": "Si2–O3", "group": "OH", "length_ang": 1.632, "bond_order": 0.78, "charge": -0.9, "hydrogen_bonds_accepted": 0, "angle_from_the_leaving_atom": 83}, {"atoms": "Si2–F4", "group": "F", "length_ang": 1.639, "bond_order": 0.57, "charge": -0.61, "hydrogen_bonds_accepted": 0, "angle_from_the_leaving_atom": 177}, {"atoms": "Si2–O11", "group": "O(P)", "length_ang": 1.636, "bond_order": 0.69, "charge": -0.98, "hydrogen_bonds_accepted": 0, "angle_from_the_leaving_atom": 85}]}, "the products' complex"], "barrier_at_25_C_kJ_per_mol": {"ωB97M-V": 72.9, "PBE0-D3(BJ)": 65.7, "r²SCAN-D4": 61.6, "LC-ωPBE-D3(BJ)": 69.7, "CCSD(T)": 86.0, "ωB97M-V in C-PCM": 78.4}}, "net_reaction": {"about": "That bond's reaction with the neutral reagent, between separate molecules in the continuum with no explicit water, each at 1 mol/L but for water, which is pure. Against eight measured equilibria, ωB97M-V's net reactions are 28 kJ/mol (109%) too favourable for the four in which HF replaces a borate's OH, and 6 (47%) off on average for the rest.", "smiles": "O=P(O)(O)O + O[Si](O)(F)O[SiH3] >> O=P(O)(O)O[Si](O)(O)F + O[SiH3]", "free_energy_at_25_C_kJ_per_mol": {"ωB97M-V": 17.0, "PBE0-D3(BJ)": 16.9, "r²SCAN-D4": 16.9, "LC-ωPBE-D3(BJ)": 16.7, "CCSD(T)": 17.7, "ωB97M-V in C-PCM": 18.8}, "energy_without_thermal_terms_by_ωB97M-V_kJ_per_mol": 13.4}, "starts_in_the_search": 10259, "series": ["Si–OSiH₃, with OH or F on the centre, in which what changes is the number of F groups on the centre", "Si(OH)₂F–OSiH₃ with each etchant"], "structures_ang": {"the separate cluster": ["O -0.941 -0.602 2.108", "Si -0.196 0.343 1.020", "O 1.367 0.497 1.417", "F -0.907 1.789 1.046", "O -0.298 -0.211 -0.478", "Si 0.208 -0.415 -2.037", "H -1.900 -0.738 2.070", "H 1.624 0.772 2.311", "H -0.472 0.583 -2.893", "H -0.159 -1.785 -2.459", "H 1.676 -0.231 -2.105"], "the reactants' complex": ["O 1.005 1.219 2.028", "Si 1.067 2.084 0.665", "O 1.599 1.237 -0.618", "F 2.097 3.284 0.961", "O -0.323 2.792 0.264", "Si -1.965 2.917 0.380", "O -0.711 -2.958 -0.006", "P -0.885 -1.735 0.948", "O -1.571 -0.571 0.154", "O -1.949 -2.173 2.025", "O 0.369 -1.333 1.649", "O 0.869 -2.422 -1.935", "O -0.418 0.066 -2.080", "O 2.546 -1.191 -0.082", "H 0.734 0.262 1.960", "H 2.081 0.378 -0.448", "H -2.437 2.242 1.610", "H -2.584 2.299 -0.814", "H -2.305 4.357 0.431", "H -0.071 -2.801 -0.808", "H -1.173 -0.330 -0.752", "H -2.821 -2.439 1.680", "H 3.439 -1.356 0.258", "H 1.638 -2.088 -1.421", "H -0.901 0.609 -2.722", "H 0.315 0.626 -1.730", "H 1.923 -1.375 0.658", "H 0.433 -1.602 -2.253"], "saddle 1": ["O -0.199 -2.676 0.584", "Si 0.878 -2.080 -0.517", "O 2.114 -1.160 0.067", "F 1.705 -3.458 -0.850", "O 0.309 -1.741 -1.993", "Si -0.813 -0.804 -2.771", "O -0.611 0.891 2.263", "P -1.272 0.231 1.009", "O -2.082 -1.043 1.453", "O -2.379 1.206 0.528", "O -0.240 -0.125 -0.022", "O 1.053 2.229 -0.784", "O 1.900 0.413 2.327", "O -1.405 3.361 -0.422", "H -0.132 -3.624 0.782", "H 2.988 -1.583 0.039", "H -0.901 -1.353 -4.145", "H -0.378 0.606 -2.845", "H -2.138 -0.911 -2.123", "H 0.397 0.698 2.352", "H -1.538 -1.853 1.241", "H -2.029 2.114 0.170", "H 0.723 1.334 -0.546", "H 1.682 2.456 -0.083", "H 2.181 -0.124 3.083", "H 2.020 -0.163 1.534", "H -1.372 4.081 0.228", "H -0.461 3.080 -0.560"], "intermediate 1": ["O -0.328 -2.717 0.609", "Si 0.700 -1.903 -0.437", "O 2.062 -1.117 0.134", "F 1.564 -3.312 -0.798", "O 0.236 -1.675 -1.999", "Si -0.814 -0.716 -2.832", "O -0.534 0.908 2.208", "P -1.246 0.141 1.066", "O -2.032 -1.089 1.624", "O -2.320 1.070 0.468", "O -0.226 -0.332 0.036", "O 1.113 2.204 -0.698", "O 1.951 0.536 2.270", "O -1.408 3.205 -0.491", "H -0.183 -3.672 0.689", "H 2.875 -1.639 0.064", "H -0.823 -1.211 -4.229", "H -0.377 0.699 -2.824", "H -2.183 -0.815 -2.272", "H 0.501 0.754 2.289", "H -1.529 -1.928 1.374", "H -1.978 1.993 0.095", "H 0.869 1.278 -0.511", "H 1.683 2.459 0.044", "H 2.243 0.051 3.057", "H 2.074 -0.088 1.507", "H -1.444 3.946 0.134", "H -0.445 2.970 -0.578"], "saddle 2": ["O -2.598 1.125 0.968", "Si -1.450 0.307 0.154", "O -0.932 0.814 -1.324", "F -2.399 -0.953 -0.319", "O -0.164 2.106 0.778", "Si 0.294 3.382 -0.194", "O 1.281 0.751 2.401", "P 0.835 -0.641 2.059", "O 0.174 -1.352 3.330", "O 1.842 -1.617 1.523", "O -0.356 -0.555 1.004", "O 1.541 -2.363 -0.867", "O 1.620 -0.089 -2.059", "O -0.880 -3.290 -0.968", "H -2.309 1.953 1.382", "H -1.445 0.492 -2.082", "H 1.290 2.966 -1.208", "H -0.931 3.890 -0.847", "H 0.889 4.433 0.668", "H 0.480 1.742 1.467", "H -0.404 -0.773 3.856", "H 1.681 -2.092 0.126", "H 0.593 -2.730 -0.943", "H 1.575 -1.488 -1.401", "H 0.754 0.329 -1.857", "H 1.673 -0.122 -3.027", "H -1.515 -2.571 -0.792", "H -1.138 -3.655 -1.829"], "the products' complex": ["O -2.273 0.927 -0.542", "Si -2.039 -0.644 -0.823", "O -1.347 -1.023 -2.227", "F -3.493 -1.302 -0.838", "O -0.010 2.176 0.335", "Si 0.712 3.559 -0.254", "O 1.023 -0.267 0.455", "P 0.149 -1.238 1.186", "O -0.164 -0.855 2.658", "O 0.708 -2.680 1.298", "O -1.246 -1.357 0.438", "O 1.398 -3.680 -0.942", "O 1.323 -1.195 -2.126", "O -0.955 1.564 2.892", "H -1.508 1.485 -0.253", "H -0.354 -1.074 -2.296", "H 1.892 3.913 0.571", "H 1.136 3.361 -1.661", "H -0.315 4.619 -0.168", "H 0.510 1.322 0.358", "H -0.474 0.121 2.799", "H 1.425 -2.879 -1.520", "H 0.979 -3.124 0.402", "H 0.702 -4.244 -1.315", "H 1.911 -0.780 -2.775", "H 1.453 -0.718 -1.274", "H -0.658 1.959 2.040", "H -0.485 2.057 3.584"], "saddle 3": ["O -2.054 0.083 -1.128", "Si -1.952 0.468 0.499", "O -2.470 1.915 1.124", "F -3.416 -0.312 0.844", "O -0.351 1.285 0.098", "Si 0.040 2.287 -1.187", "O 1.182 0.270 1.626", "P 0.308 -0.927 2.040", "O 0.203 -0.986 3.621", "O 0.768 -2.273 1.587", "O -1.139 -0.605 1.519", "O 1.684 -2.269 -0.813", "O 3.166 -0.236 -0.277", "O -0.209 -1.539 -2.363", "H -2.893 -0.331 -1.382", "H -3.373 1.889 1.474", "H 1.160 3.137 -0.727", "H 0.468 1.485 -2.354", "H -1.141 3.107 -1.527", "H 0.490 0.910 0.817", "H -0.045 -0.147 4.048", "H 1.287 -2.358 0.127", "H 0.917 -1.968 -1.439", "H 2.326 -1.476 -0.725", "H 2.576 0.067 0.450", "H 3.166 0.483 -0.928", "H 0.150 -1.027 -3.105", "H -0.849 -0.931 -1.917"], "intermediate 2": ["O -1.867 1.306 -0.769", "Si -0.227 1.444 -0.899", "O 0.545 1.915 -2.280", "F -0.173 3.000 -0.200", "O -0.210 -0.261 -1.658", "Si 0.240 -0.716 -3.230", "O -0.522 1.186 2.517", "P 0.896 1.079 1.873", "O 1.499 2.537 2.000", "O 1.814 0.094 2.490", "O 0.690 0.777 0.351", "O 1.594 -2.425 1.401", "O -0.665 -2.040 0.066", "O -2.082 -0.784 2.066", "H -1.009 -2.878 -0.283", "H 0.762 2.856 -2.356", "H -0.582 0.024 -4.205", "H 1.683 -0.492 -3.438", "H -0.067 -2.163 -3.278", "H -1.151 0.380 2.373", "H 1.036 3.188 1.436", "H -1.641 -1.302 1.349", "H -2.301 2.056 -0.336", "H 2.361 -2.575 0.828", "H -0.418 -1.026 -0.977", "H 0.201 -2.252 0.530", "H -2.149 -1.391 2.820", "H 1.745 -1.538 1.809"], "saddle 4": ["O -1.601 -0.079 -1.329", "Si -1.971 0.032 0.285", "O -2.918 1.223 0.876", "F -3.116 -1.140 0.336", "O -0.474 1.671 0.115", "Si -0.250 2.703 -1.185", "O 1.293 0.545 1.590", "P 0.521 -0.678 2.033", "O 0.133 -0.545 3.579", "O 1.154 -2.018 1.864", "O -0.884 -0.670 1.287", "O 0.884 -3.187 -0.518", "O 2.587 0.347 -0.781", "O 0.823 -1.090 -1.918", "H -2.215 -0.621 -1.851", "H -2.488 2.075 1.037", "H -1.597 3.171 -1.573", "H 0.590 3.836 -0.732", "H 0.406 2.018 -2.318", "H 0.314 1.402 0.687", "H -0.193 0.334 3.837", "H 0.045 -3.673 -0.537", "H 1.554 -0.492 -1.486", "H 0.961 -2.813 0.405", "H 2.244 0.407 0.147", "H 3.439 -0.113 -0.721", "H -0.062 -0.658 -1.754", "H 0.821 -1.986 -1.374"]}, "run_times": ["search by a learned potential (OrbMol-v2) plus a model of solvation (28 atoms): 1,083 s on 32 vCPUs (AMD EPYC).", "convergence of saddles, with the descents to their ends, by B3LYP-D4 in C-PCM water, in PySCF, 4 runs (28 atoms): 584 to 891 s each on 16 vCPUs (AMD EPYC).", "relaxation of the lowest candidates by B3LYP-D4 in C-PCM water, in PySCF, 6 runs (28 atoms): 104 to 693 s each on 16 vCPUs (AMD EPYC, Intel Xeon).", "vibrations by B3LYP-D4 in C-PCM water, in PySCF, 10 runs (28 atoms): 685 to 952 s each on 32 vCPUs (AMD EPYC, Intel Xeon).", "def2-TZVPD single points in PySCF, in four functionals in SMD water, and in ωB97M-V also in C-PCM and a vacuum, 10 runs (28 atoms): 616 to 888 s each on 8 vCPUs (AMD EPYC, Intel Xeon).", "search by a learned potential (OrbMol-v2) plus a model of solvation, 4 runs (11 to 17 atoms): 97 to 428 s each on 16 vCPUs (AMD EPYC, Intel Xeon).", "relaxation of the lowest candidates by B3LYP-D4 in C-PCM water, in PySCF, 6 runs (6 to 17 atoms): 17 to 359 s each on 4 vCPUs (AMD EPYC, Intel Xeon).", "vibrations by B3LYP-D4 in C-PCM water, in PySCF, 3 runs (6 to 11 atoms): 21 to 245 s each on 4 vCPUs (AMD EPYC).", "vibrations by B3LYP-D4 in C-PCM water, in PySCF, 3 runs (13 to 17 atoms): 157 to 213 s each on 16 vCPUs (AMD EPYC, Intel Xeon).", "def2-TZVPD single points in PySCF, in four functionals in SMD water, and in ωB97M-V also in C-PCM and a vacuum, 6 runs (6 to 17 atoms): 39 to 300 s each on 4 vCPUs (AMD EPYC, Intel Xeon).", "search by a learned potential (OrbMol-v2) plus a model of solvation, 2 runs (6 to 8 atoms): 18 to 161 s each on 4 vCPUs (AMD EPYC)."]}